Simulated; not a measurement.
{"formula": "Co3ZnN", "space_group": "Pm-3m", "property": "magnetic moments under pressure", "method": {"name": "r²SCAN, from cells of slightly less and more volume with the shape and atoms relaxed, at 0 K", "program": "dft", "known_error": "In our tests of r²SCAN on three strongly magnetic metals, the net moment's fall with pressure was within 12% of the measured one in two of them, but three times too small in YFe₂, and in 29 crystals whose d ln m/d ln V was 1 or more, another meta-GGA found no magnetic order in half, and typically differed by a factor of two in the rest."}, "notes": ["The remaining notes are on the crystal's structure and ground state.", "r²SCAN can give a metal moments that are too large, or that the real one lacks, and can choose the wrong order."], "values": {"log_moment_slope_with_log_volume": 0.95, "hydrostatic_bulk_modulus_GPa": 221}, "structure": {"cell": {"a": 3.72}, "sites": [["Co", "3c", 0, 0.5, 0.5], ["Zn", "1a", 0, 0, 0], ["N", "1b", 0.5, 0.5, 0.5]], "relaxed_in": "r²SCAN", "starting_structure": "a calculated one, made by putting other elements into a structure from the Materials Project or the Crystallography Open Database and relaxing it with the learned potential PET-OMat"}, "ground_state": {"method": "r²SCAN", "program": "dft", "energy_above_hull_meV_per_atom": 0, "magnetic_order": "ferromagnetic"}, "notes_on_the_results": {"notes": ["With 2% less and more volume (steps of 0.02 in ln V), and the shape and atoms relaxed, in the same magnetic order, the pressure changes by +4.61 and −4.24 GPa, which is a bulk modulus of 221 GPa.", "The integral of the spin density's size, which is 0.84 μB per atom, changes by −2.05% when squeezed and by +1.74% when stretched, so d ln m/d ln V is 0.95. The net moment changes by −0.064 and +0.050 μB per formula unit."]}, "run_times": {"this_property": ["r²SCAN relaxation in a fixed cell, 3 runs (5 atoms, 13×13×13 k-mesh, spin-polarised, 1 step): 6 to 7 s each on 16 vCPUs (AMD EPYC), summing to 19 s."]}}